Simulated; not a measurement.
{"formula": "TlUBr4", "space_group": "C2/c", "property": "magnetic ground state among collinear orders", "method": {"name": "r²SCAN+U (U = 1 eV on uranium)", "program": "dft", "known_error": "On oxides and halides of Ce and uranium we have tested it on only two measured magnets, which are too few to give its error."}, "notes": ["The moments are spins alone, and a site's is that within a sphere whose radius is about 0.4 of its atom's shortest bond.", "The values with spin–orbit coupling rest on a further run, with no atom moved and the spins started along c. All the others leave it out. A small change in an actinide's spin doesn't show that the coupling matters little.", "The moments on uranium are the spins alone, without the orbital moment, which opposes the spin and is usually as large or larger. The real moments on uranium, and their order, may be quite different, or they may vanish.", "The ground state's two gaps alone don't show whether spin–orbit coupling has inverted the bands.", "In our tests on UO₂, CeO₂ and CeF₃, the gap in r²SCAN+U was about 1 to 3 eV too narrow (against the measured gaps in Chen and Kaltsoyannis, J. Phys. Chem. C 126, 11426, 2022; Lukens et al., Chemical Science, 2023; and Itoh et al., Journal of Luminescence, 2009)."], "caution": "Some of these results are doubtful; see the notes after them.", "values": {"magnetic_order": "ferromagnetic", "kind_of_order_is_decided_in_this_method": false, "net_moment_μB_per_formula_unit": 3.0, "magnetisation_T": 0.17, "site_moments_μB": {"U": 2.71}, "with_spin_orbit": {"sizes_of_spin_moments_μB": {"U": 2.59}, "net_spin_moment_μB_per_formula_unit": 2.91}, "without_it_on_the_same_k_points": {"sizes_of_spin_moments_μB": {"U": 2.7}, "net_spin_moment_μB_per_formula_unit": 3.0}}, "structure": {"cell": {"a": 9.739, "b": 14.146, "c": 7.108, "beta": 121.71}, "sites": [["Tl", "4e", 0, 0.1354, 0.25], ["U", "4e", 0, 0.5013, 0.25], ["Br", "8f", 0.098, 0.3358, 0.5681], ["Br", "8f", 0.218, 0.0586, 0.7935]], "relaxed_in": "r²SCAN+U (U = 1 eV on uranium)", "starting_structure": "a calculated one from the Alexandria database"}, "ground_state": {"method": "r²SCAN+U", "program": "dft", "energy_above_hull_meV_per_atom": 80}, "notes_on_the_results": {"notes": ["By their coarse meshes of k-points, the list's energies can be several meV off.", "The magnetic order is undecided, since the lowest states are too close to rank with confidence. One of them has opposed spins and no net moment, and the values are for another.", "This is the lowest state found from ten collinear starts. The list's distances and energies, per U, are from rougher runs with fewer k-points, on the structure relaxed from parallel spins. With the two compared states relaxed and with the full k-points, the best other state lies 0.1 meV per U higher. The list leaves out further states, from +69 up.", "The electrons with a U may settle in several states, and this is the lowest that a search found in this cell."]}}